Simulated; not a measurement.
{"formula": "Rh3Ir", "space_group": "I4/mmm", "property": "plasma frequency and Fermi velocity", "method": {"name": "r²SCAN", "program": "The DFT code and BoltzTraP2 26.3.1", "known_error": "In our tests on 28 metals, its plasma frequencies missed the measured ones by 13% in the median and were mostly too high, most of all in the magnets Fe and FeSn, at 1.7 and 2.6 times the measured."}, "notes": ["BoltzTraP2 interpolated the bands from 2041 irreducible k-points. The sums over the Fermi surface are at 300 K, without spin–orbit coupling. The plasma frequency is Drude's, unscreened. All electrons are taken to have one mean free path λ, which isn't calculated. Correlations that make electrons heavier are left out."], "values": {"plasma_frequency_eV": 8.55, "rms_fermi_velocity_1e5_m_per_s": 5.9, "resistivity_times_mean_free_path_1e-16_ohm_m2": 4.26, "lowest_plasma_frequency_eV": 8.14, "highest_plasma_frequency_eV": 8.75, "resistivity_times_mean_free_path_along_best_axis_1e-16_ohm_m2": 4.1, "resistivity_times_mean_free_path_along_worst_axis_1e-16_ohm_m2": 4.61}, "structure": {"cell": {"a": 3.809, "c": 7.622}, "sites": [["Rh", "2a", 0, 0, 0], ["Rh", "4d", 0, 0.5, 0.25], ["Ir", "2b", 0, 0, 0.5]], "relaxed_in": "r²SCAN", "starting_structure": "a calculated one from the Materials Project"}, "ground_state": {"method": "r²SCAN", "program": "dft", "energy_above_hull_meV_per_atom": 3, "magnetic_order": "none"}, "notes_on_the_results": {"notes": ["The plasma frequency is 8.75 eV in the ab plane and 8.14 along c, with a root mean square of 8.55. On their own k-mesh, these sums have 1.11 states per eV and atom at the Fermi level.", "The resistivity times λ is 4.10 × 10⁻¹⁶ Ω m² in the ab plane and 4.61 along c, with a harmonic mean of 4.26."]}, "run_times": {"this_property": ["r²SCAN single point with band energies, 8 runs (4 atoms, 800 k-points): from 10 s (bands at 163 k-points) to 18 s (bands at 851 k-points) on 4 vCPUs (AMD EPYC), summing to 1.9 min.", "BoltzTraP2, band interpolation and Boltzmann transport, 4 runs (4 atoms, 8 bands): from 17 s (301 irreducible k-points) to 39 s (2,041 irreducible k-points) on 4 vCPUs (Intel Xeon), summing to 93 s.", "Together these used 14 vCPU-minutes."]}}